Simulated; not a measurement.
{"formula": "Sc4Au5In", "space_group": "P4/mmm", "property": "Bader charges", "method": {"name": "r²SCAN, with Bader's analysis of the density", "program": "our DFT code", "known_error": "In our tests on over 100 crystals, our DFT code's and VASP's mean charges of an element differed by 0.01 e in the median, and by about 0.3 e at most, in perchlorates, where our DFT code's match a calculation with all the electrons."}, "notes": ["Sites are numbered by element in the order of the structure's list, and are given only where an element's atoms differ by 0.05 e or more.", "A Bader charge is not an oxidation state: in a salt it's usually smaller, and in an alloy it also counts how the atoms share the space.", "Our own script averages the atoms' charges, and gives any maximum of the density on a bond between two like atoms of a non-metal or metalloid to those atoms.", "Electrons between the atoms, as in an electride, count as an atom's unless the density has a maximum there.", "The values leave out spin–orbit coupling."], "structure": {"cell": {"a": 3.416, "c": 16.746}, "sites": [["Sc", "2g", 0, 0, 0.0999], ["Sc", "2g", 0, 0, 0.3008], ["Au", "1c", 0.5, 0.5, 0], ["Au", "2h", 0.5, 0.5, 0.199], ["Au", "2h", 0.5, 0.5, 0.3895], ["In", "1b", 0, 0, 0.5]], "relaxed_in": "r²SCAN", "starting_structure": "a calculated one from the Alexandria database"}, "values": {"mean_charges_e": {"Sc": 1.67, "Au": -1.42, "In": 0.46}, "charges_of_unlike_sites_e": {"Au1": -1.64, "Au2": -1.59, "Au3": -1.15}, "mean_basin_volumes_Å3": {"Sc": 10.9, "Au": 26.5, "In": 19.5}}, "ground_state": {"method": "r²SCAN", "program": "our DFT code", "energy_above_hull_meV_per_atom": 81, "magnetic_order": "none"}, "run_times": {"this_property": ["Our DFT code, r²SCAN single point with Bader charges (10 atoms, 484 k-points): 23 s on 4 vCPUs (AMD EPYC)."]}}